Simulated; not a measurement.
{"formula": "Fe(BF4)2", "space_group": "C2/m", "property": "phonon spectrum", "method": {"name": "harmonic phonons by finite displacements in r²SCAN+U+rVV10", "program": "Our DFT code for the forces and phonopy 4.13 for the interpolation, with our own scripts for the force constants and sums", "known_error": "In our tests of r²SCAN, 11 of 136 crystals with a measured structure had an imaginary mode, and in 7 crystals whose lowest mode was at 20i to 73i cm⁻¹, VASP's lay within 9 cm⁻¹ of it."}, "notes": ["The LO–TO splitting is from Born charges and ε∞ found by perturbation theory in our DFT code with PBEsol+U, on the crystal as relaxed in PBEsol+U, with a U of 3.5 eV on Fe, so the longitudinal modes and the highest frequency are less sure than the rest.", "The optical frequencies at Γ are without the shift of the longitudinal modes.", "The zone's boundary is listed only where a wave doubles the cell.", "The dispersion's lines are in the reciprocal axes of the conventional cell, and run from Γ up to the wave that doubles the primitive cell. A point with * is interpolated, which is least sure for the lowest branches, and can make a real mode imaginary. At ζ = 0 the longitudinal modes have their shift for that direction. On a superlattice under 10 Å across, a low mode with * can be off by half or more, as one was in our test of HfVGe. Here the interpolation may well make the lowest modes too soft.", "Wavevectors q are in the reciprocal axes of the conventional cell.", "The remaining notes are on the crystal's structure and ground state.", "In our tests on five chlorides and bromides, the gap in r²SCAN with a U was up to 1.5 eV too narrow. We have tested no fluoride, whose gap may be several eV too narrow.", "r²SCAN+U+rVV10 can choose the wrong magnetic order, or give one to a crystal that really has none."], "caution": "Some of these results are doubtful; see the notes after them.", "structure": {"cell": {"a": 9.379, "b": 5.655, "c": 4.838, "beta": 103.61}, "sites": [["Fe", "2a", 0, 0, 0], ["B", "4i", 0.1982, 0, 0.6709], ["F", "4i", 0.1578, 0, 0.3658], ["F", "4i", 0.3454, 0, 0.7611], ["F", "8j", 0.1295, 0.1966, 0.7686]], "relaxed_in": "r²SCAN+U+rVV10 (U = 2.5 eV on Fe)", "starting_structure": "a calculated one from the Alexandria database"}, "values": {"has_imaginary_modes": null, "highest_frequency_cm-1": 1339, "optical_frequencies_at_gamma_cm-1": [65, 87, 105, 123, 139, 154, 164, 187, 207, 231, 258, 267, 323, 340, 387, 430, 493, 503, 503, 513, 572, 583, 763, 763, 925, 941, 961, 985, 1214, 1229], "highest_longitudinal_frequency_at_gamma_cm-1": 1338, "frequencies_at_zone_boundary_cm-1": {"q = (1, 0, 1/2)": [7, 72, 83, 93, 113, 114, 117, 135, 144, 176, 187, 187, 219, 245, 297, 320, 344, 416, 417, 490, 507, 507, 517, 572, 573, 762, 765, 972, 975, 983, 985, 1245, 1248], "q = (1, 0, 0)": [11, 24, 72, 91, 98, 105, 137, 139, 145, 151, 190, 206, 223, 261, 303, 326, 334, 407, 413, 493, 503, 508, 512, 580, 583, 764, 767, 915, 941, 945, 1009, 1203, 1330], "q = (0, 0, 1/2)": [31, 59, 71, 87, 107, 121, 122, 130, 135, 162, 193, 200, 220, 239, 309, 309, 354, 403, 427, 486, 510, 512, 517, 557, 591, 763, 764, 944, 970, 975, 1092, 1217, 1223], "q = (1/2, 1/2, 0)": [36, 50, 67, 88, 106, 111, 120, 132, 148, 149, 182, 211, 228, 258, 282, 324, 338, 397, 422, 498, 501, 508, 510, 577, 581, 763, 765, 916, 940, 988, 1017, 1242, 1243], "q = (1/2, 1/2, 1/2)": [43, 48, 88, 99, 109, 119, 124, 125, 129, 169, 190, 195, 221, 243, 301, 327, 338, 409, 422, 497, 502, 509, 517, 564, 580, 763, 764, 928, 960, 1008, 1044, 1215, 1238]}, "dispersion_cm-1": {"(ζ, 0, 0)": {"ζ = 0": [0, 0, 0, 65, 87, 105, 123, 139, 155, 164, 187, 207, 231, 258, 310, 323, 340, 387, 430, 493, 503, 506, 513, 581, 583, 763, 771, 925, 941, 961, 985, 1214, 1340], "ζ = 1/2*": [9, 41, 42, 55, 96, 111, 130, 146, 149, 156, 189, 208, 226, 260, 304, 324, 338, 395, 424, 492, 503, 507, 513, 580, 583, 762, 770, 920, 944, 948, 1000, 1208, 1335], "ζ = 1": [11, 24, 72, 91, 98, 105, 137, 139, 145, 151, 190, 206, 223, 261, 303, 326, 334, 407, 413, 493, 503, 508, 512, 580, 583, 764, 767, 915, 941, 945, 1009, 1203, 1330]}, "(0, ζ, 0)": {"ζ = 0": [0, 0, 0, 85, 87, 105, 123, 139, 154, 164, 187, 207, 232, 258, 267, 323, 340, 387, 430, 497, 503, 503, 513, 572, 583, 763, 763, 925, 941, 985, 1041, 1214, 1229], "ζ = 1/2*": [43, 53, 69, 88, 103, 109, 121, 134, 146, 148, 189, 201, 233, 258, 278, 325, 337, 397, 422, 496, 500, 509, 511, 577, 582, 762, 766, 917, 939, 984, 1033, 1212, 1259], "ζ = 1": [11, 24, 72, 91, 98, 105, 137, 139, 145, 151, 190, 206, 223, 261, 303, 326, 334, 407, 413, 493, 503, 508, 512, 580, 583, 764, 767, 915, 941, 945, 1009, 1203, 1330]}, "(0, 0, ζ)": {"ζ = 0": [0, 0, 0, 65, 87, 105, 123, 139, 156, 164, 187, 207, 231, 267, 306, 323, 340, 387, 449, 493, 503, 504, 513, 573, 583, 763, 769, 925, 961, 985, 1102, 1214, 1235], "ζ = 1/4*": [33, 45, 62, 87, 90, 113, 120, 134, 138, 164, 190, 201, 226, 255, 309, 314, 349, 394, 438, 489, 505, 508, 516, 565, 587, 763, 767, 935, 964, 982, 1097, 1214, 1230], "ζ = 1/2": [31, 59, 71, 87, 107, 121, 122, 130, 135, 162, 193, 200, 220, 239, 309, 309, 354, 403, 427, 486, 510, 512, 517, 557, 591, 763, 764, 944, 970, 975, 1092, 1217, 1223]}}, "density_of_states": {"bin_width_cm-1": 100, "percent_of_modes": [13, 22, 10, 8, 8, 15, 0, 6, 0, 9, 3, 0, 6, 0], "percent_imaginary": 0.1}, "mean_frequency_cm-1": null, "zero_point_energy_meV_per_atom": null, "vibrational_entropy_J_per_K_mol_atoms": null, "isochoric_heat_capacity_J_per_K_mol_atoms": null}, "ground_state": {"method": "r²SCAN+U+rVV10", "program": "our DFT code", "energy_above_hull_meV_per_atom": 27, "magnetic_order": "antiferromagnetic", "kind_of_order_is_decided_in_this_method": false}, "notes_on_the_results": {"notes": ["The force constants are from frozen waves at 6 distinct wavevectors, on a superlattice that is at least 9 Å across. One more wave was calculated, where the interpolation was imaginary. One further wave was calculated apart, and the interpolation doesn't use it.", "It isn't settled whether any mode is imaginary. The lowest calculated mode is 11i cm⁻¹ at q = (1, 0, −1/6). That mode's stiffness is within the calculation's noise of zero. It has 51% of its kinetic energy on F and 45% on Fe, and moves the atoms mostly along b. Fe moves furthest.", "The sums over the modes don't count as values, since they need every mode to be real, which is in doubt. With every imaginary mode, which is 0.1% of all, taken as a real one of the same size, the sums over the zone give a mean frequency of 447 cm⁻¹, a zero-point energy of 83.1 meV per atom, and at 298 K an entropy of 20.9 and a heat capacity of 17.1 J/(K·mol of atoms). The lowest gap in the spectrum runs from 211 to 218 cm⁻¹.", "The forces are those of its calculated antiferromagnetic order at 0 K.", "The remaining notes are on the crystal's structure and ground state.", "The magnetic order is undecided, since the lowest states are too close to rank with confidence.", "The gap depends on the order: in r²SCAN+U+rVV10 and on the same k-points, another state, with a net moment of 4.0 μB per formula unit, has a gap that is 0.06 eV narrower."]}, "run_times": {"this_property": ["Our DFT code, r²SCAN+U+rVV10 single point, 123 runs (spin-polarised): from 13 s (22 atoms, 45 k-points) to 1.9 min (66 atoms, 15 k-points) on 16 vCPUs, summing to 86 min.", "Our DFT code, PBEsol+U single point, 4 runs (22 atoms, spin-polarised): from 11 s (24 k-points, light settings) to 17 s (45 k-points) on 4 vCPUs (AMD EPYC), summing to 57 s.", "Our DFT code, PBEsol+U search for the lowest filling of the orbitals, 2 runs (22 atoms, 12 k-points, spin-polarised, light settings): 12 to 34 s each on 4 vCPUs (AMD EPYC).", "Our DFT code, PBEsol+U relaxation, 3 runs (22 atoms, spin-polarised): from 8 s (36 k-points, 2 steps) to 32 s (45 k-points, 17 steps) on 16 vCPUs (AMD EPYC), summing to 58 s.", "Our DFT code, PBEsol+U single point with band energies, 2 runs (22 atoms, 108 k-points, spin-polarised): 18 s (bands at 58 k-points) and 22 s (bands at 85 k-points) on 16 vCPUs (AMD EPYC).", "Our DFT code, PBEsol+U DFPT permittivity and Born charges with their ground state (22 atoms, 36 k-points, further k-points of its own for the field's response, spin-polarised): 55 s on 16 vCPUs (AMD EPYC).", "phonopy, phonon spectrum and thermal properties from given force constants (11 atoms): 3 s on 4 vCPUs (AMD EPYC).", "phonopy, phonon density of states from given force constants (11 atoms): 2 s on 4 vCPUs (AMD EPYC).", "phonopy, phonon dispersion from given force constants (11 atoms): 1 s on 4 vCPUs (AMD EPYC).", "Together these used 24 vCPU-hours."]}}